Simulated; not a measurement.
{"formula": "MgRuIn2", "space_group": "Cmcm", "property": "plasma frequency and Fermi velocity", "method": {"name": "r²SCAN", "program": "The DFT code and BoltzTraP2 26.3.1", "known_error": "In our tests on 28 metals, its plasma frequencies missed the measured ones by 13% in the median and were mostly too high, most of all in the magnets Fe and FeSn, at 1.7 and 2.6 times the measured."}, "notes": ["BoltzTraP2 interpolated the bands from 1540 irreducible k-points. The sums over the Fermi surface are at 300 K, without spin–orbit coupling. The plasma frequency is Drude's, unscreened. All electrons are taken to have one mean free path λ, which isn't calculated. Correlations that make electrons heavier are left out."], "structure": {"cell": {"a": 3.454, "b": 10.458, "c": 8.685}, "sites": [["Mg", "4c", 0, 0.0495, 0.25], ["Ru", "4c", 0, 0.7567, 0.25], ["In", "8f", 0, 0.363, 0.046]], "relaxed_in": "r²SCAN", "starting_structure": "a calculated one from the Alexandria database"}, "values": {"plasma_frequency_eV": 2.6, "rms_fermi_velocity_1e5_m_per_s": 4.43, "resistivity_times_mean_free_path_1e-16_ohm_m2": 35.4, "lowest_plasma_frequency_eV": 1.99, "highest_plasma_frequency_eV": 3.36, "resistivity_times_mean_free_path_along_best_axis_1e-16_ohm_m2": 22.5, "resistivity_times_mean_free_path_along_worst_axis_1e-16_ohm_m2": 53.0}, "ground_state": {"method": "r²SCAN", "program": "dft", "energy_above_hull_meV_per_atom": 81, "magnetic_order": "none"}, "notes_on_the_results": {"notes": ["The plasma frequency is 3.36 eV along c, 2.25 along b and 1.99 along a, with a root mean square of 2.60. On their own k-mesh, these sums have 0.26 states per eV and atom at the Fermi level.", "The resistivity times λ is 22.5 × 10⁻¹⁶ Ω m² along c, 46.5 along b and 53.0 along a, with a harmonic mean of 35.4."]}, "run_times": {"this_property": ["r²SCAN single point with band energies (8 atoms, 288 k-points, bands at 96 k-points): 18 s on 4 vCPUs (AMD EPYC).", "r²SCAN single point with band energies, 6 runs (8 atoms, 288 k-points): from 9 s (bands at 238 k-points) to 25 s (bands at 1,540 k-points) on 16 vCPUs, summing to 84 s.", "BoltzTraP2, band interpolation and Boltzmann transport, 4 runs (8 atoms, 4 bands): from 4 s (96 irreducible k-points) to 11 s (1,540 irreducible k-points) on 4 vCPUs (Intel Xeon), summing to 25 s.", "Together these used 25 vCPU-minutes."]}}